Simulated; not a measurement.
{"formula": "Mn4AuZnN2", "space_group": "Amm2", "property": "magnetic ground state among collinear orders", "method": {"name": "r²SCAN", "program": "dft", "known_error": "On metals of V to Ni other than oxides and halides in our tests, it told rightly whether a magnet has a net moment or is an antiferromagnet in 82 of 96, made strong magnets' net moments 14% too large on average, and gave moments to 13 of 22 that have no magnetic order. Its competing phases and elements may have used any of our builds. Put on one zero, their energies agreed within 0.13 meV per atom in nine of ten, but about one magnetic run in fifty ended in another state."}, "notes": ["The moments are spins alone, and a site's is that within a sphere whose radius is about 0.4 of its atom's shortest bond.", "A label such as Mn2 counts that element's sites, in the structure's order.", "The values with spin–orbit coupling rest on a further run, with no atom moved and the spins started along c. All the others leave it out.", "Plain r²SCAN's moments in the antiferromagnetic metals that we tested were about right where the measured ones are large, but 1 to 2 μB too high where those are about 2 μB or less. Plain r²SCAN also gives moments, small or large, to many metals that have no magnetic order.", "r²SCAN's large moments on Mn made several metals' volumes over 5% too large in our tests."], "caution": "Some of these results are doubtful; see the notes after them.", "values": {"magnetic_order": "antiferromagnetic", "kind_of_order_is_decided_in_this_method": true, "net_moment_μB_per_formula_unit": 0.0, "site_moments_μB": {"Mn2": [3.16, -3.16], "Mn1": [3.33, -3.33], "Zn": [0.05, -0.05]}, "with_spin_orbit": {"sizes_of_spin_moments_μB": {"Mn": {"from": 3.15, "to": 3.33}}}, "without_it_on_the_same_k_points": {"sizes_of_spin_moments_μB": {"Mn": {"from": 3.15, "to": 3.33}}}, "list_of_orders": [{"order": "spins opposed in 2/3 of the Mn1–Mn2 pairs at 2.85 Å, none at 4.09 Å, all of the Mn2–Mn2 pairs at 4.25 Å and none of the Mn1–Mn1 pairs at 4.49 Å", "energy_meV_per_magnetic_atom": -268}, {"order": "the ground state's order (spins opposed in 1/3 of the Mn1–Mn2 pairs at 2.85 Å, all at 4.09 Å, none of the Mn2–Mn2 pairs at 4.25 Å and none of the Mn1–Mn1 pairs at 4.49 Å)", "energy_meV_per_magnetic_atom": -266}, {"order": "spins opposed in 1/3 of the Mn1–Mn2 pairs at 2.85 Å, all at 4.09 Å, all of the Mn2–Mn2 pairs at 4.25 Å and none of the Mn1–Mn1 pairs at 4.49 Å", "energy_meV_per_magnetic_atom": -259}, {"order": "parallel spins", "energy_meV_per_magnetic_atom": 0}]}, "structure": {"cell": {"a": 13.317, "b": 3.02, "c": 4.915}, "sites": [["Mn", "4c", 0.1684, 0, 0], ["Mn", "4c", 0.3404, 0, 0.3298], ["Au", "2a", 0, 0, 0.3381], ["Zn", "2b", 0.5, 0, 0.9848], ["N", "4c", 0.2542, 0, 0.6612]], "relaxed_in": "r²SCAN", "starting_structure": "a calculated one from the Open Quantum Materials Database"}, "ground_state": {"method": "r²SCAN", "program": "dft", "energy_above_hull_meV_per_atom": 64}, "notes_on_the_results": {"notes": ["By their coarse meshes of k-points, the list's energies can be several meV off.", "The crystal's relaxation began in space group P-6m2 with 8 atoms in the primitive cell, and didn't keep that symmetry.", "Spins are opposed in all of the Mn1–Mn2 pairs at 2.81 Å and in none at 2.87 Å. The pairs that N bridges at over 140° are Mn–N–Mn at 4.01 Å (179°) and 4.12 Å (179°), all opposed.", "This is the lowest state found from 33 collinear starts. The list's distances and energies, per Mn, are from rougher runs with fewer k-points, on one structure from earlier in the search, far from the final one. With the two compared states relaxed and with the full k-points, this state lies 274 meV per Mn below parallel spins. The order that is lowest in the list ends 8.1 meV per Mn above this one. The list leaves out further states, from −248 up."]}}